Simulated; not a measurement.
{"formula": "LiCdInF6", "space_group": "P4_2nm", "property": "band gap", "method": {"name": "HSE06, without phonons or spin–orbit coupling, but for the values that name the coupling", "program": "dft"}, "values": {"band_gap_eV": 6.1, "gap_type": "indirect", "valence_top_at": "R", "conduction_bottom_at": "Γ", "least_direct_gap_eV": 6.42, "least_direct_gap_at": "Γ", "band_gap_with_spin_orbit_eV": 6.09}, "structure": {"cell": {"a": 4.917, "c": 9.862}, "sites": [["Li", "2a", 0, 0, 0], ["Cd", "2a", 0, 0, 0.3313], ["In", "2a", 0, 0, 0.6647], ["F", "4c", 0.1844, 0.1844, 0.8315], ["F", "4c", 0.2008, 0.2008, 0.1555], ["F", "4c", 0.2032, 0.2032, 0.5088]], "relaxed_in": "r²SCAN", "starting_structure": "a calculated one from the Alexandria database"}, "ground_state": {"method": "r²SCAN", "program": "dft", "energy_above_hull_meV_per_atom": 30, "band_gap_eV": 4.7, "magnetic_order": "none"}, "notes_on_the_results": {"notes": ["The gap with spin–orbit coupling is HSE06's, less the 0.01 eV that the coupling takes from the gap in r²SCAN on this structure."], "on_the_method": {"known_error": "In our tests on 19 halides to which it gave over 6 eV, HSE06 was 2 eV narrower than the measured gap on average."}}, "run_times": {"this_property": ["HSE06 single point (18 atoms, 32 k-points): 11 s on 16 vCPUs (AMD EPYC).", "r²SCAN+SOC single point with band energies (18 atoms, 75 k-points, with a search for the band edges over many further k-points): 26 s on 16 vCPUs (AMD EPYC).", "Together these used 9.9 vCPU-minutes.", "Of these, the runs added for a study of the band edges with spin–orbit coupling (methods run: r²SCAN+SOC) used 6.9 vCPU-minutes.", "A calculation may also rest on runs that weren't added for it."]}}